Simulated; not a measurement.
{"formula": "FeP2O7", "space_group": "C2/m", "property": "effective masses", "method": {"name": "r²SCAN+U without spin–orbit coupling or phonons, as the bare bands' conductivity masses, averaged over each edge's carriers at 300 K", "program": "The DFT code and BoltzTraP2 26.3.1"}, "notes": ["A carrier's mass is the harmonic mean over directions.", "The distance to the next band is the least at one k-point, among the states within 0.1 eV of the edge.", "The moments are held in their order, which a real crystal may have lost at 300 K. Another order, even of nearly the same energy, can halve or double a heavy mass.", "Values are capped at 50 mₑ. A heavier mass is only rough, and the interpolation's noise can make it far too light.", "These masses can depend strongly on the U, and with the same U two codes differed by a quarter in one of our tests. Real carriers in such a crystal may hop as small polarons, which are left out.", "The remaining notes are on the crystal's structure and ground state.", "In our tests on oxides, the gap in r²SCAN with a U missed measured ones by 0.5 eV on average, and was about as often too wide as too narrow.", "r²SCAN+U can choose the wrong magnetic order, or give one to a crystal that really has none."], "caution": "Some of these results are doubtful; see the notes after them.", "values": {"electron_mass_mₑ": 45, "electron_masses_by_direction_mₑ": {"along b": 18, "at 22° from [101]": "over 50", "along [10−1]": "over 50"}, "electron_density_of_states_mass_mₑ": 19, "effective_density_of_conduction_states_at_300_K_per_cm3": 2e+21, "distance_to_the_next_conduction_band_of_its_spin_eV": 0.04, "hole_mass_mₑ": 2.6, "hole_masses_by_direction_mₑ": {"along a": 1.6, "along b": 1.8, "normal to the ab plane": "over 50"}, "hole_density_of_states_mass_mₑ": 3.6, "effective_density_of_valence_states_at_300_K_per_cm3": 1.7e+20, "distance_to_the_next_valence_band_of_its_spin_eV": 0.03}, "structure": {"cell": {"a": 10.01, "b": 8.325, "c": 6.932, "beta": 119.51}, "sites": [["Fe", "4g", 0, 0.195, 0], ["P", "4i", 0.1838, 0, 0.4497], ["P", "4i", 0.2639, 0, 0.9267], ["O", "4i", 0.1397, 0, 0.9964], ["O", "4i", 0.1625, 0, 0.6613], ["O", "4i", 0.3575, 0, 0.5247], ["O", "8j", 0.1146, 0.1547, 0.3267], ["O", "8j", 0.1415, 0.3492, 0.0011]], "relaxed_in": "r²SCAN+U (U = 2.5 eV on Fe)", "starting_structure": "a calculated one from the Alexandria database"}, "ground_state": {"method": "r²SCAN+U", "program": "dft", "energy_above_hull_meV_per_atom": 127, "magnetic_order": "antiferromagnetic"}, "notes_on_the_results": {"notes": ["Electrons: 18.3 mₑ along b, 120 at 22° from [101] and 300 along [10−1], with a harmonic mean of 45.2. Their density-of-states mass, with all bands and valleys, is 18.7 mₑ. At the edge's own wavevector, the next band of its spin lies 0.08 eV higher. Among the states within 0.1 eV of the edge, that vertical distance falls to about 0.04 eV.", "Holes: 1.64 mₑ along a, 1.82 along b and 140 normal to the ab plane, with a harmonic mean of 2.57. Their density-of-states mass, with all bands and valleys, is 3.60 mₑ. At the edge's own wavevector, the next band of its spin lies 0.03 eV lower. Among the states within 0.1 eV of the edge, that vertical distance is no smaller.", "The gap of these bands, 0.72 eV, is well under HSE06's, 2.02, but HSE06 can overstate the gaps of such compounds, so either may be the nearer.", "The magnetic cell is twice as large as the crystal's primitive cell. That folds the bands, so the next band can be the same one, brought from another wavevector.", "The remaining notes are on the crystal's structure and ground state.", "Another structure of this formula, one from the Materials Project in space group P2_1/c, lies 30 meV per atom below the crystal."], "on_the_method": {"known_error": "We have no test on magnets or on bands as narrow as its electrons', whose masses depend strongly on the functional and the U, and whose real carriers often hop as small polarons."}}, "run_times": {"this_property": ["r²SCAN+U single point with band energies, 6 runs (40 atoms, 72 k-points, spin-polarised): from 23 s (bands at 1 k-point) to 5.1 min (bands at 320 k-points) on 16 vCPUs, summing to 12 min.", "BoltzTraP2, band interpolation and Boltzmann transport (40 atoms, 10 bands, 352 irreducible k-points): 5 s on 4 vCPUs (Intel Xeon).", "Together these used 3.2 vCPU-hours."]}}